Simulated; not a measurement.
{"formula": "CuSe2Br", "space_group": "P2_1/c", "property": "band gap", "method": {"name": "HSE06, without phonons or spin–orbit coupling, but for the values that name the coupling", "program": "dft", "known_error": "In our tests on 80 compounds of Cu or Ag, HSE06 missed the measured gap by 0.35 eV on average, and was usually too narrow."}, "notes": ["HSE06's band edges were sought on its k-mesh, at points where the ground state's bands lie at or near their edges, and where its own levels pointed to a narrower gap. So a place that symmetry doesn't fix is usually taken from those bands, and is only rough.", "Coordinates of k are in the reciprocal axes of the conventional cell."], "values": {"band_gap_eV": 1.63, "gap_type": "indirect", "valence_top_at": "near k = (0.43, 0, −0.54)", "conduction_bottom_at": "Γ", "least_direct_gap_eV": 1.69, "least_direct_gap_at": "Γ", "band_gap_with_spin_orbit_eV": 1.61}, "structure": {"cell": {"a": 7.853, "b": 4.807, "c": 11.84, "beta": 116.46}, "sites": [["Cu", "4e", 0.1847, 0.1648, 0.2478], ["Se", "4e", 0.3002, -0.0008, 0.6543], ["Se", "4e", 0.4233, 0.6733, 0.8414], ["Br", "4e", 0.0999, 0.0855, 0.8928]], "relaxed_in": "r²SCAN+rVV10", "starting_structure": "a calculated one from the Materials Project"}, "ground_state": {"method": "r²SCAN+rVV10", "program": "dft", "energy_above_hull_meV_per_atom": 0, "band_gap_eV": 0.82, "magnetic_order": "none"}, "notes_on_the_results": {"notes": ["The gap with spin–orbit coupling is HSE06's, less the 0.02 eV that the coupling takes from the gap in r²SCAN on this structure."]}, "run_times": {"this_property": ["HSE06 single point with band energies (16 atoms, 50 k-points, bands at 9 k-points): 54 s on 32 vCPUs (AMD EPYC).", "r²SCAN single point (16 atoms, 24 k-points): 20 s on 4 vCPUs (AMD EPYC).", "r²SCAN single point (16 atoms, 96 k-points): 11 s on 16 vCPUs (AMD EPYC).", "r²SCAN single point with band energies, 2 runs (16 atoms, 60 k-points): 13 s (bands at 38 k-points) and 26 s (bands at 125 k-points) on 16 vCPUs (AMD EPYC).", "r²SCAN single point with band energies (16 atoms, 60 k-points, bands at 10 k-points): 30 s on 4 vCPUs (AMD EPYC).", "r²SCAN+SOC single point with band energies (16 atoms, 36 k-points, with a search for the band edges over many further k-points): 26 s on 16 vCPUs (AMD EPYC).", "Together these used 52 vCPU-minutes.", "Of these, the runs added for a study of the band edges with spin–orbit coupling (methods run: r²SCAN, r²SCAN+SOC) used 24 vCPU-minutes.", "A calculation may also rest on runs that weren't added for it."]}}